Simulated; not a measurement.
{"formula": "NaInNpS4", "space_group": "Imma", "property": "Bader charges", "method": {"name": "r²SCAN+rVV10, with Bader's analysis of the density", "program": "our DFT code", "known_error": "In our tests on over 100 crystals, our DFT code's and VASP's mean charges of an element differed by 0.01 e in the median, and by about 0.3 e at most, in perchlorates, where our DFT code's match a calculation with all the electrons."}, "notes": ["Sites are numbered by element in the order of the structure's list, and are given only where an element's atoms differ by 0.05 e or more.", "A Bader charge is not an oxidation state: in a salt it's usually smaller, and in an alloy it also counts how the atoms share the space.", "Our own script averages the atoms' charges, and gives any maximum of the density on a bond between two like atoms of a non-metal or metalloid to those atoms.", "The values leave out spin–orbit coupling.", "The remaining notes are on the crystal's structure and ground state.", "A partly filled 5f shell has several states in r²SCAN, and a calculation can end in one that is up to 0.1 eV per atom above the lowest, with another gap and another ranking of the magnetic orders.", "The ground state's moments on neptunium are the spins alone, without the orbital moments that spin–orbit coupling brings. The real moments on neptunium, and their order, may be quite different, or they may vanish.", "r²SCAN puts the filled 5f levels of neptunium too high and the empty ones too low, so the real gap may be much wider than r²SCAN's.", "r²SCAN+rVV10 can choose the wrong magnetic order, or give one to a crystal that really has none."], "values": {"mean_charges_e": {"Na": 0.85, "In": 1.46, "Np": 2.08, "S": -1.1}, "charges_of_unlike_sites_e": {"S1": -1.07, "S2": -1.13}, "mean_basin_volumes_Å3": {"Na": 10.0, "In": 15.4, "Np": 19.5, "S": 32.7}}, "structure": {"cell": {"a": 7.712, "b": 8.261, "c": 11.079}, "sites": [["Na", "4e", 0, 0.25, 0.6422], ["In", "4c", 0.25, 0.25, 0.25], ["Np", "4a", 0, 0, 0], ["S", "8h", 0, 0.0365, 0.2447], ["S", "8i", 0.2265, 0.25, 0.0047]], "relaxed_in": "r²SCAN+rVV10", "starting_structure": "a calculated one from the Alexandria database"}, "ground_state": {"method": "r²SCAN+rVV10", "program": "our DFT code", "energy_above_hull_meV_per_atom": 87, "magnetic_order": "antiferromagnetic"}, "run_times": {"this_property": ["Our DFT code, r²SCAN+rVV10 single point with Bader charges (28 atoms, 64 k-points, spin-polarised): 10 min on 16 vCPUs (Intel Xeon)."]}}